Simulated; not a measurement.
{"formula": "SrCa4Te5", "space_group": "I4/mmm", "property": "Seebeck coefficient against doping and temperature", "of": {"carriers": "electrons"}, "method": {"name": "Boltzmann equation at a constant relaxation time, on HSE06's bands with spin–orbit coupling, as our own script fitted them to its levels and r²SCAN's", "program": "The DFT code and BoltzTraP2 26.3.1", "known_error": "In our only tests with gaps over 1 eV in r²SCAN, on three oxides and TiCoSb, whose gaps reach 2.2 eV, it fell short of all 14 measured coefficients, typically by a third. Our checks add no k-points between the lines that a note describes, so a value can occasionally be off by several times what they show, above all where many bands cross near an edge, as in a supercell."}, "notes": ["Each mass is that of one parabolic band with as many electrons and the same conductivity or Seebeck coefficient.", "The values without an axis are for grains of all orientations side by side.", "While one sign of carrier conducts, the coefficient depends on how the relaxation time changes with energy, and not on its length. The second set of values has scattering in proportion to the density of states, which in doped crystals missed measurements by more, nearly always falling short, and sometimes had the wrong sign.", "The highest power factor is sought among the dopings of 10¹⁷ to 10²¹ per cm³ that give the coefficient the carriers' own sign, and leave the Fermi level within 0.5 eV of the gap.", "Doping only moves the Fermi level in the static crystal's bands, which is crude at 10²¹ per cm³. Phonon drag and polarons are left out, and whether the crystal can be so doped or so heated isn't calculated.", "The remaining notes are on the crystal's structure and ground state.", "The gap in r²SCAN+rVV10 is typically 20 to 30% too narrow, by our tests.", "With spin–orbit coupling a gap in r²SCAN+rVV10 is usually too narrow, so it needn't be nearer the real one than the gap without."], "structure": {"cell": {"a": 4.542, "c": 32.041}, "sites": [["Sr", "2a", 0, 0, 0], ["Ca", "4e", 0, 0, 0.2011], ["Ca", "4e", 0, 0, 0.3987], ["Te", "2b", 0, 0, 0.5], ["Te", "4e", 0, 0, 0.1026], ["Te", "4e", 0, 0, 0.2997]], "relaxed_in": "r²SCAN+rVV10", "starting_structure": "a calculated one from the Alexandria database"}, "values": {"net_doping_per_cm3": [1e+18, 1e+19, 1e+20, 1e+21], "seebeck_coefficient_microvolt_per_K": {"300 K": [-476, -282, -109, -28], "600 K": [-564, -367, -179, -53], "900 K": [-617, -419, -228, -77]}, "seebeck_coefficient_with_scattering_by_density_of_states_microvolt_per_K": {"300 K": [-416, -229, -82, -15], "600 K": [-516, -320, -139, -29], "900 K": [-568, -370, -181, -44]}, "seebeck_coefficient_by_axis_microvolt_per_K": {"a": {"300 K": [-472, -278, -109, -28], "600 K": [-562, -365, -178, -55], "900 K": [-616, -418, -226, -80]}, "c": {"300 K": [-488, -291, -110, -28], "600 K": [-569, -371, -182, -49], "900 K": [-621, -423, -231, -71]}}, "conductivity_over_relaxation_time_1e18_per_ohm_m_s": {"300 K": [0.08, 0.8, 7.7, 67], "600 K": [0.076, 0.76, 7.4, 65], "900 K": [0.073, 0.73, 7.2, 64]}, "conductivity_over_relaxation_time_by_axis_1e18_per_ohm_m_s": {"a": {"300 K": [0.089, 0.88, 8.3, 69], "600 K": [0.083, 0.82, 8.0, 68], "900 K": [0.079, 0.78, 7.7, 67]}, "c": {"300 K": [0.064, 0.65, 6.6, 62], "600 K": [0.064, 0.64, 6.4, 60], "900 K": [0.063, 0.63, 6.2, 57]}}, "undoped_seebeck_coefficient_microvolt_per_K": {"900 K": -287}, "undoped_seebeck_coefficient_with_scattering_by_density_of_states_microvolt_per_K": {"900 K": null}, "undoped_seebeck_coefficient_by_axis_microvolt_per_K": {"a": {"900 K": -300}, "c": {"900 K": null}}, "undoped_conductivity_over_relaxation_time_1e18_per_ohm_m_s": {"900 K": 2.9e-05}, "undoped_conductivity_over_relaxation_time_by_axis_1e18_per_ohm_m_s": {"a": {"900 K": 3e-05}, "c": {"900 K": 2.5e-05}}, "undoped_carriers_of_each_sign_per_cm3": {"900 K": 230000000000000.0}, "fermi_level_above_the_conduction_band_bottom_eV": {"300 K": [-0.07, -0.01, 0.09, 0.39], "600 K": [-0.21, -0.08, 0.06, 0.38], "900 K": [-0.36, -0.18, 0.02, 0.37]}, "conductivity_mass_in_electron_masses": {"300 K": [0.35, 0.35, 0.36, 0.42], "600 K": [0.37, 0.37, 0.38, 0.43], "900 K": [0.38, 0.39, 0.39, 0.44]}, "seebeck_mass_in_electron_masses": {"300 K": [0.87, 0.88, 0.86, 0.93], "600 K": [0.87, 0.86, 0.86, 0.89], "900 K": [0.87, 0.87, 0.87, 0.89]}, "highest_power_factor_over_relaxation_time_1e10_W_per_m_K2_s": {"300 K": 9.7, "600 K": 25, "900 K": 45}, "doping_at_that_power_factor_per_cm3": {"300 K": 6e+19, "600 K": 2e+20, "900 K": 4e+20}, "seebeck_coefficient_at_that_power_factor_microvolt_per_K": {"300 K": -142, "600 K": -136, "900 K": -133}, "gap_of_these_bands_eV": 2.0}, "ground_state": {"method": "r²SCAN+rVV10", "program": "dft", "energy_above_hull_meV_per_atom": 11, "magnetic_order": "none"}, "notes_on_the_results": {"notes": ["The bands are r²SCAN's, corrected by a fit to HSE06's own levels at 36 k-points. Near the edges the fit misses a point that is left out of it by about 2 meV, on average.", "The bands have a gap of 2.00 eV, against a gap of 1.67 eV in r²SCAN with spin–orbit coupling.", "The sums count the calculated bands' states within 1.2 eV of the band edges, with BoltzTraP2's limit on the Fermi function's argument (fd._FD_XMAX) set to 60. For the second set, our script finds the mean squared velocity at each energy in bins of 0.005 meV, on up to eight randomly shifted k-meshes.", "BoltzTraP2 interpolated the bands from 464 k-points that symmetry leaves distinct, and misses further points near the edges by about 1 meV. The crystal's lattice planes lie up to 16.0 Å apart, so each k-point near a band edge was put on a line of 16 across the zone, at right angles to those planes. As a check, the sums were repeated with lines of half as many, and with a Fourier series that is smoother from one line to the next, each time with other random shifts. That changes the given tables of Seebeck coefficients and conductivities by 5% or less, with a coefficient's size taken as at least 86 μV/K and at most 500. Any that it changes by over 5%, or doesn't give, is null, as is an axis's coefficient wherever its conductivity is. So is any mass or power factor that rests on one, or itself changes by over 10%, or whose best doping isn't settled.", "The undoped values hang on the gap, and the coefficient above all on the assumption that electrons and holes have the same relaxation time. At 900 K they hold only for a perfect crystal, since a real one's defects can outnumber so few carriers. At 300 and 600 K so few carriers cross the gap that they aren't given."]}, "run_times": {"this_property": ["r²SCAN single point, 2 runs (10 atoms): 8 s (25 k-points) and 13 s (128 k-points) on 4 vCPUs (AMD EPYC).", "r²SCAN single point with band energies, 3 runs (10 atoms, 25 k-points): from 10 s (bands at 6 k-points) to 19 s (bands at 49 k-points) on 4 vCPUs (AMD EPYC), summing to 42 s.", "r²SCAN+SOC single point with band energies, 4 runs (10 atoms, 25 k-points): from 17 s (bands at 21 k-points) to 64 s (bands at 73 k-points) on 16 vCPUs, summing to 2.0 min.", "r²SCAN+SOC single point with band energies, 2 runs (10 atoms, 25 k-points): 30 s (bands at 4 k-points) and 39 s (bands at 6 k-points) on 4 vCPUs (Intel Xeon).", "Gaussian-process model of a hybrid's correction to the bands, 3 runs: 1 to 2 s each on 4 vCPUs (AMD EPYC), summing to 4 s.", "HSE06+SOC single point with band energies, 3 runs (10 atoms, 25 k-points, light settings): from 43 s to 2.2 min (both of those: bands at 9 k-points) on 32 vCPUs, summing to 3.8 min.", "r²SCAN+SOC single point with band energies, 3 runs (10 atoms, 25 k-points, bands at 107 k-points): 88 to 98 s each on 16 vCPUs (Intel Xeon), summing to 4.7 min.", "BoltzTraP2, band interpolation and Boltzmann transport, 3 runs (10 atoms, 13 bands): from 20 s to 23 s (both of those: 464 irreducible k-points) on 4 vCPUs (AMD EPYC), summing to 64 s.", "Together these used 4.0 vCPU-hours."]}}